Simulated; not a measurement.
{"formula": "CoNbTe2", "space_group": "P2_1/c", "property": "orbital make-up of the electronic states", "method": {"name": "r²SCAN+rVV10, with Löwdin's projections of the states", "program": "our DFT code", "known_error": "In our tests on 61 crystals, our DFT code and VASP agreed within 0.05 eV on a centre and 1 point on a share nine times in ten, but another choice of orbitals often changes a share by 10 to 60% of itself, and typically moves a centre by 0.1 eV, or by 0.3 for an early metal's d and 0.7 for a metal's p."}, "notes": ["Our DFT code projects the states on free atoms' orbitals, made orthogonal by Löwdin's method, and our own script averages over energy, so counts and shares are approximate.", "A shell's centre is the mean energy of the middle 80% of its filled states, over all its element's atoms, and its marks are the means around their 10% and 90% points. Its count includes its share of the bonds, so a formally empty shell has one too.", "Energies are from the Fermi level, and states are counted down to −12 eV, or −17 for Nb 4d, Te 5s and Te 5p. A shell may have gaps between its marks, so its centre is a mean and needn't be a level. Weight in a distant band can pull a mark far out, and the centre too.", "Densities of states are of both spins, and are converged to about 5%, except beside narrow peaks and in dips. Those at the Fermi level are averaged over about 0.1 eV, so beside a steep edge they take in its tail.", "The rest of the states lies in shells that aren't named, such as most elements' outer s, or in no orbital, as between the atoms. Most metals' empty p shells aren't projected on, so their neighbours' counts and shares take in part of that weight.", "These states are calculated without spin–orbit coupling, which would split Te 5p.", "The remaining notes are on the crystal's structure and ground state.", "A real form can lie above another if it is made at high pressure or temperature. DFT can also misrank two forms, as r²SCAN puts rutile above anatase, and hcp Co above bcc.", "r²SCAN+rVV10 can give a metal moments that are too large, or that the real one lacks, and can choose the wrong order."], "values": {"filled_shells": {"Co 3d": {"electrons_per_atom": 7.9, "centre_eV": -2.25, "lower_mark_eV": -4.2, "upper_mark_eV": -0.7}, "Nb 4d": {"electrons_per_atom": 4.4, "centre_eV": -2.77, "lower_mark_eV": -6.8, "upper_mark_eV": -0.6}, "Te 5s": {"electrons_per_atom": 1.8, "centre_eV": -11.85, "lower_mark_eV": -12.8, "upper_mark_eV": -7.1}, "Te 5p": {"electrons_per_atom": 4.2, "centre_eV": -3.66, "lower_mark_eV": -5.8, "upper_mark_eV": -1.3}}, "states_at_the_fermi_level_per_eV_per_atom": 0.47, "mean_states_per_eV_per_atom_in_ranges_from_the_fermi_level": {"−1.5 to 0 eV": 0.82, "−0.3 to 0 eV": 0.44, "0 to 0.3 eV": 0.68, "0 to 1.5 eV": 0.63}, "shares_at_the_fermi_level_percent": {"Nb 4d": 43, "Co 3d": 36, "Te 5p": 16, "Te 5s": 1, "the rest": 4}, "states_at_the_fermi_level_per_eV_per_atom_of_its_element": {"Co 3d": 0.67, "Nb 4d": 0.8, "Te 5s": 0.007, "Te 5p": 0.15}}, "structure": {"cell": {"a": 8.267, "b": 6.293, "c": 7.872, "beta": 117.22}, "sites": [["Co", "4e", 0.1122, 0.1487, 0.0575], ["Nb", "4e", 0.0139, 0.5166, 0.8052], ["Te", "4e", 0.2239, 0.7438, 0.634], ["Te", "4e", 0.3167, 0.2489, 0.9085]], "relaxed_in": "r²SCAN+rVV10", "starting_structure": "a measured one from the Crystallography Open Database"}, "ground_state": {"method": "r²SCAN+rVV10", "program": "our DFT code", "energy_above_hull_meV_per_atom": 76, "magnetic_order": "antiferromagnetic"}, "notes_on_the_results": {"notes": ["Within 1.5 eV of the Fermi level the density of states, per eV and atom and averaged over about 0.1 eV, is highest (1.11) at −1.45 eV. Within 1.5 eV of the Fermi level it is lowest (0.34) at +0.75 eV.", "The remaining notes are on the crystal's structure and ground state.", "The crystal lies 76 meV per atom above another structure of this formula, one built by analogy with a form of CoTaTe₂, in space group P3m1."]}, "run_times": {"this_property": ["Our DFT code, r²SCAN+rVV10 single point with density of states (16 atoms, 150 k-points, 990-point k-mesh for the density of states, spin-polarised): 5.2 min on 16 vCPUs (AMD EPYC)."]}}